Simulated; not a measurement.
{"formula": "YZn", "space_group": "Cmcm", "property": "Bader charges", "method": {"name": "r²SCAN, with Bader's analysis of the density", "program": "our DFT code", "known_error": "In our tests on over 100 crystals, our DFT code's and VASP's mean charges of an element differed by 0.01 e in the median, and by about 0.3 e at most, in perchlorates, where our DFT code's match a calculation with all the electrons."}, "notes": ["A Bader charge is not an oxidation state: in a salt it's usually smaller, and in an alloy it also counts how the atoms share the space.", "Our own script averages the atoms' charges, and gives any maximum of the density on a bond between two like atoms of a non-metal or metalloid to those atoms.", "Electrons between the atoms, as in an electride, count as an atom's unless the density has a maximum there."], "caution": "The crystal's structure or ground state is in some doubt; see the notes after the results.", "values": {"mean_charges_e": {"Y": 1.45, "Zn": -1.45}, "mean_basin_volumes_Å3": {"Y": 19.0, "Zn": 27.9}}, "structure": {"cell": {"a": 3.761, "b": 11.31, "c": 4.409}, "sites": [["Y", "4c", 0, 0.1488, 0.25], ["Zn", "4c", 0, 0.432, 0.25]], "relaxed_in": "r²SCAN", "starting_structure": "a calculated one from the Alexandria database"}, "ground_state": {"method": "r²SCAN", "program": "our DFT code", "energy_above_hull_meV_per_atom": 31, "magnetic_order": "ferromagnetic", "kind_of_order_is_decided_in_this_method": false}, "notes_on_the_results": {"notes": ["The remaining notes are on the crystal's structure and ground state.", "The crystal lies 31 meV per atom above another structure of this formula, a measured one (COD 1541248) in space group Pm-3m.", "The magnetic order is undecided, since a rougher run with opposed spins, which are slight within the atomic spheres, ended near or below parallel spins and wasn't followed up. DFT often gives a metal weak moments that the real one lacks, so this one's may not be real."]}, "run_times": {"this_property": ["Our DFT code, r²SCAN single point with Bader charges (4 atoms, 2,160 k-points, spin-polarised): 59 s on 16 vCPUs (Intel Xeon)."]}}